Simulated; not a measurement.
{"material": "amorphous Si₆₀Mg₄₀ oxynitride with 46% N", "nominal_atomic_percent": {"Mg": 17.39, "N": 26.01, "O": 30.53, "Si": 26.08}, "how_its_cells_were_made": "The learned potential PET-MAD-S 1.6 cooled 6 melts of about 100 atoms (starting temperature 3700 to 3900 K) at 82 to 86 K/ps, with its pressure corrected to DFT's, to 45% of their starting temperature, and then to 300 K in a few ps. VASP, in r²SCAN+rVV10 without spin, then relaxed each glass's atoms and volume at 0 K. Springs kept the hot anions from pairing. So fast a quench leaves more disorder than a real glass has, and the composition may really crystallise or unmix.", "cell": "Number 1 of 6. One cell's values scatter about the glass's.", "atoms_in_the_cell": {"Mg": 17, "N": 26, "O": 30, "Si": 26}, "structure": {"method": "A learned potential's quench, last relaxed in r²SCAN+rVV10 by our DFT code.", "cubic_cell_side_angstrom": 10.422, "positions_angstrom": {"Mg": [[7.44, 5.62, 3.17], [3.93, 2.59, 9.17], [5.39, 10.4, 4.99], [7.93, 0.1, 2.84], [2.76, 0.76, 6.36], [5.14, 7.33, 9.13], [10.08, 10.11, 0.69], [7.85, 0.67, 8.17], [1.04, 5.45, 8.69], [1.88, 10.35, 8.99], [3.71, 4.95, 7.49], [8.58, 3.16, 0.84], [8.06, 6.45, 9.91], [10.17, 8.42, 7.26], [2.86, 9.36, 1.44], [5.23, 7.24, 5.95], [0.95, 5.31, 2.03]], "N": [[1.04, 1.75, 9.45], [1.37, 6.22, 0.2], [5.37, 6.37, 3.86], [2.86, 7.47, 5.59], [6.38, 5.11, 9.8], [1.05, 1.76, 6.69], [7.47, 7.58, 2.58], [4.53, 8.73, 7.55], [2.6, 5.66, 3.25], [0.23, 3.32, 1.6], [6.9, 3.89, 2.16], [3.97, 0.74, 1.58], [2.78, 6.75, 8.37], [6.58, 3.23, 5.16], [5.98, 0.84, 6.82], [5.2, 3.43, 7.78], [9.88, 6.36, 3.05], [7.82, 4.39, 7.42], [6.16, 1.17, 3.32], [4.33, 3.43, 3.17], [9.75, 9.31, 2.57], [0.12, 1.23, 3.96], [3.98, 2.2, 5.6], [6.5, 8.59, 5.1], [1.32, 8.8, 10.26], [9.23, 7.63, 5.63]], "O": [[3.86, 7.99, 0.19], [5.1, 2.94, 0.49], [6.67, 10.1, 1.23], [2.35, 8.53, 3.01], [0.92, 9.34, 5.01], [6.09, 10.36, 9.21], [5.51, 6.02, 7.48], [1.64, 3.17, 4.43], [0.73, 5.74, 5.38], [10.04, 7.08, 8.74], [8.39, 9.46, 7.19], [2.73, 3.0, 0.76], [8.41, 5.23, 4.86], [9.01, 4.71, 9.99], [3.65, 0.74, 8.36], [1.74, 9.17, 7.44], [4.68, 5.41, 1.36], [8.58, 10.01, 9.88], [3.46, 9.98, 5.04], [8.89, 1.42, 1.8], [2.39, 3.76, 8.33], [9.3, 7.51, 0.71], [9.41, 3.04, 5.54], [10.38, 3.89, 8.02], [1.05, 0.95, 1.48], [6.82, 7.96, 9.86], [5.12, 9.1, 2.93], [8.4, 2.34, 9.17], [3.24, 4.79, 5.59], [8.66, 10.11, 4.75]], "Si": [[8.08, 8.85, 5.71], [6.13, 2.88, 3.47], [9.73, 6.33, 4.74], [4.23, 5.52, 2.92], [3.99, 2.42, 1.64], [10.34, 1.84, 2.42], [10.18, 9.97, 4.07], [2.51, 7.36, 10.01], [6.26, 4.69, 8.15], [1.12, 2.7, 8.06], [9.13, 7.73, 2.38], [2.44, 8.85, 4.54], [5.05, 10.32, 7.92], [0.44, 2.33, 5.24], [2.28, 5.99, 4.87], [7.09, 9.49, 10.19], [8.86, 3.79, 8.66], [8.05, 3.92, 5.77], [0.23, 7.45, 10.22], [3.25, 3.33, 4.68], [1.24, 2.37, 0.56], [5.39, 0.13, 2.19], [6.14, 7.9, 3.53], [5.45, 2.43, 6.4], [5.86, 4.4, 0.81], [2.95, 8.08, 7.27]]}}, "density": {"method": "The volume that VASP's r²SCAN+rVV10 gave after the learned potential's quench.", "known_error": "It was 4% from the measured density (root mean square) in 45 oxide glasses and dense films.", "g_per_cm3": 2.92}, "thermal_conductivity": {"method": "Calculated by the harmonic theory of Allen and Feldman, in r²SCAN+rVV10 without spin, by our plane-wave PAW DFT code. That relaxed the cell's atoms again at its volume, to 0.003 eV/Å, and found its force constants by perturbation theory, at 500 eV and Γ. They were interpolated to 4×4×4 wavevectors, with the long-ranged forces of the Born charges. A mode's diffusivity sums its couplings to the others by the heat flux, and we gave that sum's delta function a Gaussian's standard deviation of 1.5 meV, which is four spacings of the lower half of the modes. The modes have Bose–Einstein statistics, and the structure is frozen at every temperature. Anharmonicity, the long free paths of sound waves, any electrons' heat and a film's interfaces are left out.", "known_error": "It usually reads low, and it failed its check on films. For about 55 bulk oxide glasses at room temperature, it gave a median 0.8 of the measured value, and 0.65 to 1.1 for eight in ten. About a quarter of those were measured as diffusivities, which we multiplied by our own heat capacities. For 19 oxide and nitride films the median was 0.8 too, but that range was 0.5 to 1.6, and it predicted the changes between one laboratory's films no better than assuming none. In–Zn and In–Ga–Zn oxides read 0.45 to 0.75, and no oxide of Hf or Zr could be checked. Other temperatures are nearly unchecked, and the cold values can be much lower still, as Si₃N₄'s was at 100 K.", "cautions": ["Some of these results are doubtful; see the notes after them."], "at_300_k_w_per_m_k": 1.21, "along_x_y_and_z_at_300_k_w_per_m_k": [1.23, 1.2, 1.19], "by_temperature_w_per_m_k": {"100 K": 0.52, "150 K": 0.783, "200 K": 0.972, "250 K": 1.11, "300 K": 1.21, "400 K": 1.34, "500 K": 1.42, "600 K": 1.47}, "notes_on_the_results": {"cautions": ["In this cell, halving or doubling the Gaussian changes the value at 100 K by 11%."]}}, "dielectric_response": {"method": "Perturbation theory in r²SCAN+rVV10 by our DFT code, on a shifted 2×2×2 mesh, with the ions' part from the harmonic modes at Γ. One soft mode can dominate that part in a cell.", "known_error": "These weren't themselves checked against measurements. In 356 oxide cells both constants were a median 2% above those of a method in VASP, whose static constant erred by about 25% against measured oxides. That one was 1.6 to 1.8 times too high for five of nine films with much La or Zr, and only 0.4 to 0.6 of the four highest measured constants, those of Nb₂O₅, SrTa₂O₆, LaLuO₃ and a bismuth borate.", "electronic_dielectric_constant": 3.23, "static_dielectric_constant": 8.98, "mean_born_charges_e": {"Mg": 2.06, "N": -2.23, "O": -1.9, "Si": 3.07}}, "run_times": ["r²SCAN+rVV10 relaxation, perturbation theory with a field and Allen–Feldman sums in our DFT code (99 atoms): 395 s on 16 vCPUs (AMD EPYC)."]}